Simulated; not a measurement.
{"formula": "C10H11BrClNO3", "space_group": "P2_1", "property": "electric field gradients and quadrupole couplings", "method": {"name": "r²SCAN+rVV10", "program": "dft", "known_error": "In our tests on 74 crystals, 83 quadrupole couplings of various elements lay typically 10% from the measured ones, and within 25% four times in five, though small ones can be far off."}, "notes": ["The gradients are for atoms at rest. Vzz is the tensor's principal value of largest size. A coupling is the size of eQVzz/h, for the isotope's tabulated quadrupole moment Q (Stone, IAEA, INDC(NDS)-0833, 2021). A site's number counts its element's sites in the structure's order.", "Our tests had no ²H, and no ¹⁴N in a molecule. Where water or a CH₃, NH₃ or NH₄ group turns, a measured coupling is an average, and can be far smaller.", "The remaining notes are on the crystal's structure and ground state.", "In a crystal of molecules, the gap in r²SCAN+rVV10 was typically 35 to 45% narrower than by G₀W₀ in our tests."], "caution": "Some of these results are doubtful; see the notes after them.", "structure": {"cell": {"a": 8.63, "b": 6.892, "c": 9.043, "beta": 92.43}, "sites": [["C", "2a", 0.0455, 0, 0.2428], ["C", "2a", 0.1087, 0.2062, 0.2436], ["C", "2a", 0.1457, 0.8576, 0.3346], ["C", "2a", 0.1615, 0.7797, 0.0816], ["C", "2a", 0.2356, 0.9829, 0.8617], ["C", "2a", 0.2462, 0.8107, 0.942], ["C", "2a", 0.2637, 0.7966, 0.2236], ["C", "2a", 0.3222, 0.0097, 0.7376], ["C", "2a", 0.3437, 0.6697, 0.8857], ["C", "2a", 0.4192, 0.8593, 0.6992], ["H", "2a", 0.0053, 0.7223, 0.4653], ["H", "2a", 0.0742, 0.5014, 0.7207], ["H", "2a", 0.0597, 0.2832, 0.1467], ["H", "2a", 0.0806, 0.4406, 0.3672], ["H", "2a", 0.1051, 0.6371, 0.0761], ["H", "2a", 0.1591, 0.0969, 0.8973], ["H", "2a", 0.1989, 0.9263, 0.4335], ["H", "2a", 0.2355, 0.2039, 0.2359], ["H", "2a", 0.3211, 0.6613, 0.2551], ["H", "2a", 0.3158, 0.1428, 0.6743], ["H", "2a", 0.3516, 0.9091, 0.2131], ["O", "2a", 0.0444, 0.9259, 0.0943], ["O", "2a", 0.0581, 0.6913, 0.3737], ["O", "2a", 0.067, 0.2996, 0.3761], ["N", "2a", 0.4294, 0.6918, 0.7694], ["Br", "2a", 0.449, 0.3942, 0.4621], ["Cl", "2a", 0.3596, 0.4449, 0.9729]], "relaxed_in": "r²SCAN+rVV10", "starting_structure": "a measured one from the Crystallography Open Database"}, "values": {"sites": {"C1": {"Vzz_1e21_V_per_m2": 3.79, "asymmetry": 0.07}, "C2": {"Vzz_1e21_V_per_m2": 3.82, "asymmetry": 0.21}, "C3": {"Vzz_1e21_V_per_m2": 3.48, "asymmetry": 0.23}, "C4": {"Vzz_1e21_V_per_m2": 3.65, "asymmetry": 0.39}, "C5": {"Vzz_1e21_V_per_m2": 3.65, "asymmetry": 0.13}, "C6": {"Vzz_1e21_V_per_m2": 2.3, "asymmetry": 0.26}, "C7": {"Vzz_1e21_V_per_m2": 1.08, "asymmetry": 0.88}, "C8": {"Vzz_1e21_V_per_m2": 2.48, "asymmetry": 0.29}, "C9": {"Vzz_1e21_V_per_m2": -2.49, "asymmetry": 0.72}, "C10": {"Vzz_1e21_V_per_m2": -2.51, "asymmetry": 0.44}, "H1": {"Vzz_1e21_V_per_m2": 3.13, "asymmetry": 0.2, "isotope": "2H", "quadrupole_coupling_size_MHz": 0.216, "highest_NQR_line_MHz": 0.173}, "H2": {"Vzz_1e21_V_per_m2": 2.63, "asymmetry": 0.05, "isotope": "2H", "quadrupole_coupling_size_MHz": 0.182, "highest_NQR_line_MHz": 0.138}, "H3": {"Vzz_1e21_V_per_m2": 2.64, "asymmetry": 0.07, "isotope": "2H", "quadrupole_coupling_size_MHz": 0.182, "highest_NQR_line_MHz": 0.14}, "H4": {"Vzz_1e21_V_per_m2": 3.26, "asymmetry": 0.19, "isotope": "2H", "quadrupole_coupling_size_MHz": 0.225, "highest_NQR_line_MHz": 0.18}, "H5": {"Vzz_1e21_V_per_m2": 2.55, "asymmetry": 0.06, "isotope": "2H", "quadrupole_coupling_size_MHz": 0.176, "highest_NQR_line_MHz": 0.135}, "H6": {"Vzz_1e21_V_per_m2": 2.82, "asymmetry": 0.03, "isotope": "2H", "quadrupole_coupling_size_MHz": 0.195, "highest_NQR_line_MHz": 0.147}, "H7": {"Vzz_1e21_V_per_m2": 2.65, "asymmetry": 0.07, "isotope": "2H", "quadrupole_coupling_size_MHz": 0.183, "highest_NQR_line_MHz": 0.14}, "H8": {"Vzz_1e21_V_per_m2": 2.58, "asymmetry": 0.06, "isotope": "2H", "quadrupole_coupling_size_MHz": 0.178, "highest_NQR_line_MHz": 0.136}, "H9": {"Vzz_1e21_V_per_m2": 2.81, "asymmetry": 0.01, "isotope": "2H", "quadrupole_coupling_size_MHz": 0.194, "highest_NQR_line_MHz": 0.146}, "H10": {"Vzz_1e21_V_per_m2": 2.9, "asymmetry": 0.06, "isotope": "2H", "quadrupole_coupling_size_MHz": 0.2, "highest_NQR_line_MHz": 0.154}, "H11": {"Vzz_1e21_V_per_m2": 2.67, "asymmetry": 0.02, "isotope": "2H", "quadrupole_coupling_size_MHz": 0.185, "highest_NQR_line_MHz": 0.139}, "O1": {"Vzz_1e21_V_per_m2": -18.6, "asymmetry": 1.0, "isotope": "17O", "quadrupole_coupling_size_MHz": 11.5, "highest_NQR_line_MHz": 3.05}, "O2": {"Vzz_1e21_V_per_m2": -16.2, "asymmetry": 0.92, "isotope": "17O", "quadrupole_coupling_size_MHz": 10.0, "highest_NQR_line_MHz": 2.68}, "O3": {"Vzz_1e21_V_per_m2": -17.1, "asymmetry": 0.85, "isotope": "17O", "quadrupole_coupling_size_MHz": 10.6, "highest_NQR_line_MHz": 2.88}, "N": {"Vzz_1e21_V_per_m2": -9.17, "asymmetry": 0.02, "isotope": "14N", "quadrupole_coupling_size_MHz": 4.53, "highest_NQR_line_MHz": 3.43}, "Br": {"Vzz_1e21_V_per_m2": 74.8, "asymmetry": 0.18, "isotope": "79Br", "quadrupole_coupling_size_MHz": 558, "highest_NQR_line_MHz": 280}, "Cl": {"Vzz_1e21_V_per_m2": 34.2, "asymmetry": 0.18, "Vzz_axis": "towards a neighbouring C", "isotope": "35Cl", "quadrupole_coupling_size_MHz": 67.6, "highest_NQR_line_MHz": 34.0}}}, "ground_state": {"method": "r²SCAN+rVV10", "program": "dft", "energy_above_hull_meV_per_atom": 297, "magnetic_order": "none"}, "notes_on_the_results": {"notes": ["By Löwdin's projections, Cl's p orbital along the axis of Vzz holds 1.28 electrons, and the two across it 1.93 each on average. These counts move charge from anions to cations, so they compare only between sites with like neighbours, and to about 0.03 electron. In our tests such counts followed large changes of a gradient, but not always those of about 10%.", "Where the asymmetry is near 1, Vzz's sign and axis say little.", "The remaining notes are on the crystal's structure and ground state.", "Its volume ends 6% smaller than in the measured structure from which it began. The calculation leaves out thermal and zero-point expansion."]}, "run_times": {"this_property": ["r²SCAN+rVV10 single point with electric field gradients (54 atoms, 72 k-points): 28 s on 16 vCPUs (Intel Xeon).", "r²SCAN+rVV10 single point (54 atoms, 72 k-points): 37 s on 16 vCPUs (AMD EPYC).", "Together these used 17 vCPU-minutes."]}}